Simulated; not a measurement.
{"formula": "SiO2", "space_group": "I-42d", "property": "point defect", "of": {"defect": "P on Si's site"}, "method": {"name": "r²SCAN supercell at one k-point, searched from several starting structures in PBEsol, corrected for its size, and set against HSE06's band edges", "program": "VASP 6.6.1, with our DFT code for the band edges and the permittivity, and pydefect 0.10.1 for the correction", "known_error": "Twenty donors' levels were 0.15 eV from measured ones on average, but the seven deeper than 0.1 eV were 0.4 off and the worst 1.4; formation energies were 0.5 eV off for Schottky and Frenkel pairs, nearly all in halides, and a like calculation of neutral oxygen vacancies was 0.8 eV off."}, "notes": ["Charges from +1 to −1 were calculated, in a supercell of 48 atoms whose images lie 9.9 Å apart. There, at one mean-value k-point, away from Γ, VASP relaxed seven defect structures with PBEsol, and then, with r²SCAN, the best at each charge that the defect held. A relaxation stops, often at its first step in the second functional, once it is predicted to gain under 4 meV more in the first or 8 meV in the second, and that gain is counted. One that runs out of steps may have up to 50 meV left. The size correction (after Kumagai and Oba) uses a static permittivity of 3.7 to 3.9 by axis.", "The remaining notes are on the crystal's structure and ground state.", "A real form can lie above another if it is made at high pressure or temperature. DFT can also misrank two forms, as r²SCAN puts rutile above anatase, and hcp Co above bcc.", "The gap in r²SCAN is typically 20 to 30% too narrow, by our tests."], "caution": "Some of these results are doubtful; see the notes after them.", "structure": {"cell": {"a": 4.951, "c": 7.315}, "sites": [["Si", "4a", 0, 0, 0], ["O", "8d", 0.0972, 0.25, 0.125]], "relaxed_in": "r²SCAN", "starting_structure": "a calculated one from the Materials Project"}, "values": {"host_band_gap_eV": 7.71, "stable_charges": [1, -1], "further_charges_may_be_stable": true, "transition_levels": [{"charges": "+1/-1", "above_valence_band_eV": 6.29, "below_conduction_band_eV": 1.42}], "formation_energy_with_fermi_level_at_valence_band_top_eV": {"+1": -3.59, "0": 2.77, "-1": 8.99}, "formation_energy_with_fermi_level_in_mid_gap_eV": 0.26, "growth_for_these_energies": {"favours_the_defect": "most", "chemical_potentials_from_elements_at_0_K_eV": {"P": 0.0, "Si": -2.58}, "in_equilibrium_with": ["elemental P", "solid Si₅O(PO₄)₆ from the Materials Project"]}, "capture_of_a_carrier": {"charge_before": -1, "captures": "hole", "zero_phonon_line_eV": 6.22, "relaxation_energy_eV": 1.94, "mean_phonon_energy_meV": 80, "huang_rhys_factor": 24.1, "classical_barrier_to_nonradiative_capture_eV": 2.36, "emission_peak_if_radiative_eV": 4.28, "emission_width_at_300_K_eV": 0.97}}, "ground_state": {"method": "r²SCAN", "program": "our DFT code", "energy_above_hull_meV_per_atom": 6, "magnetic_order": "none"}, "notes_on_the_results": {"notes": ["Aligned by the mean electrostatic potential, HSE06's valence-band top lies 0.89 eV below r²SCAN's, and its conduction-band bottom 0.27 eV above r²SCAN's, whose gap is 6.55 eV with the supercell's settings. Unless it is said below, a deep level stays put while those edges move, so its depth changes by that edge's shift.", "The level (+1/−1) takes more than one electron at once, but there the charge 0 lies 0.07 eV higher, so near that a negative U isn't shown.", "At a charge of +1, it has 4 O at 1.53 Å, where Si had 4 O at 1.61 Å. At a charge of −1, it has 4 O at 1.67 to 1.88 Å, where Si had 4 O at 1.61 Å, and lies 0.6 Å off the site.", "At a charge of −1 the defect can capture a hole from the valence-band top, which frees 6.22 eV. The atoms then move, by 4.5 amu^½ Å in mass-weighted distance, and give 1.94 eV to phonons, so the emission peaks at 4.28 eV. Of that relaxation, 0.45 eV is the correction for the cell's size, mostly for the ions' polarisation beyond it. The motion and its forces are only those within the cell. By the forces that set off that motion, the phonons' mean energy is 80 meV, and so the Huang–Rhys factor is 24. That makes the band 0.93 eV wide at half its height in the cold, and 0.97 eV at 300 K. The two states' parabolas cross 2.4 eV up, which is the classical barrier to capture without light. Any error in HSE06's gap passes into these energies. This capture is at the level (0/−1), 6.22 eV above the valence-band top and 1.49 eV below the conduction-band bottom. That isn't among the levels above, since the state at a charge of 0 misses being stable by 0.07 eV where it comes nearest. In that state, with one unpaired electron and 92% of the atoms' spin on one P and two O, it has 4 O at 1.60 to 1.68 Å, where Si had 4 O at 1.61 Å, and lies 0.3 Å off the site. Stiff modes rule the phonons' mean energy, so the Huang–Rhys factor is a lower bound. The hole is taken from its band's edge, though by this method it first traps itself in this crystal, by 0.85 eV, which would lower the zero-phonon line by as much. In our tests in GaN, this method's emission peaks were 0.15 to 0.9 eV too low.", "O₂ is taken as no richer than at 1000 K and 1 bar, and all else is at 0 K. With the Fermi level less than 3.59 eV above the valence-band top its energy is below zero, so it would form until it had pushed the Fermi level back.", "Only the nearest neighbours are listed, so longer bonds may be left out. HSE06 often makes so wide a gap too narrow, by a few tenths of an eV or, in the widest, by over 2 eV, so levels may lie further from one edge or both than is given, and one just inside the true gap may be missed. The edges' error also passes into the formation energies of charged states, and of those with a shallow or localised carrier.", "The remaining notes are on the crystal's structure and ground state.", "The crystal lies 6 meV per atom above another structure of this formula, a measured one (COD 9005017) in space group P3_221."]}, "run_times": {"this_property": ["Our DFT code, r²SCAN single point (6 atoms, 5×5×5 k-mesh): 5 s on 4 vCPUs (AMD EPYC).", "Our DFT code, HSE06 single point (6 atoms, 75 k-points): 6 s on 16 vCPUs (AMD EPYC).", "Our DFT code, r²SCAN single point with band energies (6 atoms, 6×6×6 k-mesh, bands at 4 k-points): 5 s on 4 vCPUs (AMD EPYC).", "Our DFT code, r²SCAN DFPT Γ-point phonons, permittivity and Born charges with their ground state (6 atoms, 5×5×5 k-mesh, further k-points of its own for the field's response): 15 s on 4 vCPUs (AMD EPYC).", "pydefect, finite-size charge corrections, 7 runs: 2 s each on 4 vCPUs (AMD EPYC), summing to 14 s.", "Its runs, timed or not, include those on the perfect crystal, and any on an element, but not those behind its hull of competing phases."]}}